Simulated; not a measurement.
{"material": "amorphous SiO₂/largely crystalline HfO₂ with an oxide layer of 75% Gd and 25% Zr", "family": "dipole layers between amorphous silica and largely crystalline hafnia", "design": {"dopant": "Zr", "codopant": "Gd", "share": 75}, "added_cations_1e14_per_cm2": {"Gd": 5.44, "Zr": 1.81}, "method": "Learned potentials made this structure. NEP89 quenched the two films, and PET-MAD relaxed them, and then, with every mass set to 25 u, melted the middle of the stack at 5000 K, held it at 3200 K for 4.5 ps, cooled it to 1400 K in 9 ps and then to 100 K, and relaxed it. r²SCAN in VASP at 420 eV (PAW, Γ point, dipole correction) then relaxed it for up to 12 steps, towards 0.12 eV/Å. Atoms tagged 0 stayed where the potentials put them, and those tagged 2 moved as one body. A threshold shift is the vacuum step of a blank, which is the same stack with a layer of HfO₂, less this stack's. The learned potential is poor for open 4f shells, so it melted Y in place of Gd, and only the DFT relaxation tells the two apart. There Gd is trivalent, with its 4f electrons held in the core, so their levels are left out of the gap. Our DFT code has no PAW file of Eu, Gd or Yb with 4f in the core, so VASP calculated these cells. The undoped ones are our DFT code's.", "check_against_measurements": "This method missed its check: for six elements, differences between mean shifts were 0.32 V off, where 0.25 was allowed and predicting no change gives 0.44. That supports a large change's direction, and not its size. The other quantities are unchecked. Measured with Gd alone, in other stacks: about −0.35 V from a cap of unknown dose, though +0.11 V without the gate's silicon overlayer (Caraveo-Frescas et al., Applied Physics Letters, 2012). No measured shift was compared for Zr.", "limits": "There is no silicon channel, gate metal or fixed charge, and the layer was put at the interface by hand. The potentials have no explicit long-range electrostatics. PET-MAD's energies favour large dipoles more than r²SCAN's do, so it probably exaggerates differences between layers. The slab's free faces can set its gap. The melt's height is fixed by an assumed volume for each oxide, which the added thickness mostly repeats.", "note": "This is one small glass. Its step scatters from glass to glass by 0.6 to 1.2 V, depending on the layer, so only the mean of many is a prediction. A state's shares are of its weight inside VASP's PAW spheres, and another division would give other shares.", "zero_of_the_shifts": "The blank only adds HfO₂ to HfO₂, which should shift nothing, yet its vacuum step lies 0.26 ± 0.05 V from that of the stack with no layer, for an unknown cause. So the zero of these shifts is unsure by about that much, and those from the blank were mostly more negative than the measured ones. This layer's mean shift is negative from the blank and positive from the stack with no layer, so the calculation doesn't show which way it moves a threshold.", "threshold_shift_of_all_cells_V": {"mean": -0.244, "standard_error": 0.07, "cells": 128, "mean_from_the_stack_with_no_layer": 0.021}, "r2SCAN": {"vacuum_step_hafnia_less_silica_eV": -1.792, "slab_gap_eV": 3.878, "highest_filled_state_shares": {"O": 0.93, "Si": 0.0, "Hf": 0.01, "Zr": 0.01, "Gd": 0.06}, "lowest_empty_state_shares": {"O": 0.14, "Si": 0.0, "Hf": 0.86, "Zr": 0.0, "Gd": 0.0}, "threshold_shift_V": 0.378, "largest_force_left_eV_per_angstrom": 0.275, "dopants": {"Gd": {"effective_coordination_number": 5.39, "oxygen_bond_angstrom": 2.286, "share_of_its_oxygens_on_Si": 0.3, "share_of_its_oxygens_on_Hf": 0.61}, "Zr": {"effective_coordination_number": 4.96, "oxygen_bond_angstrom": 2.085, "share_of_its_oxygens_on_Si": 0.4, "share_of_its_oxygens_on_Hf": 0.4}}, "Si_O_Si_bridges": 43, "oxygens_on_one_Si": 10, "O_O_bonds": 0}, "structure_from_the_learned_potentials": {"cell_angstrom": [10.5, 10.5, 29.0], "elements": "O O O O O Si Si O Si Si Si O Si Si O O O Si O Si Si O O Si Si Si O O O O O Si O O O O O O O O Si O O O Si O O O O O O O O Si O O O Si Si O Si Si Si O Si O Si O O O O O Hf O O O Hf O Hf O O O O O O O Hf O O O Hf Hf O O O O Hf O O O O O O Hf Hf O Hf O Hf O O Hf O O Hf Hf O O Hf O Hf O Hf O Hf O Hf O O Hf O Hf O O Hf O O O O O O O Hf Hf Zr Zr O Gd O Gd O O Gd Gd O O O O O Gd O O O Gd O", "tags": "101011000000111100101101001100010011001110100001010111001011010010110110211222221212112212212221212111111112222111222112211211122212121221211211111111111111111111111", "positions_angstrom": [[10.066, 8.019, 11.113], [6.463, 9.793, 5.114], [8.551, 6.28, 12.197], [7.145, 3.904, 5.495], [6.867, 4.36, 11.887], [9.37, 0.831, 8.883], [5.062, 9.721, 5.952], [4.737, 3.018, 6.038], [2.286, 0.317, 6.032], [1.471, 7.931, 7.301], [6.609, 5.971, 8.387], [3.157, 4.156, 7.768], [2.603, 5.425, 11.78], [9.39, 7.65, 12.538], [1.134, 8.074, 8.885], [4.883, 2.866, 11.027], [5.326, 6.929, 8.013], [5.747, 4.28, 6.23], [3.812, 7.841, 17.829], [3.699, 2.698, 7.228], [0.517, 8.9, 10.136], [5.307, 3.327, 13.677], [3.79, 0.089, 5.396], [5.305, 3.945, 12.166], [8.681, 3.822, 6.063], [6.807, 9.943, 8.381], [10.078, 10.119, 9.659], [4.346, 8.622, 11.418], [4.597, 8.189, 5.842], [6.177, 4.528, 7.78], [0.676, 4.201, 8.407], [4.004, 1.987, 9.977], [8.748, 3.639, 7.683], [8.982, 10.395, 5.175], [0.107, 7.407, 13.681], [6.892, 6.044, 9.968], [1.889, 9.407, 6.743], [8.011, 6.479, 7.666], [9.78, 2.217, 9.608], [7.744, 0.72, 8.83], [2.16, 4.057, 9.076], [4.516, 2.015, 8.447], [4.184, 5.115, 12.165], [9.978, 0.842, 7.391], [9.97, 1.032, 5.775], [5.452, 10.163, 7.491], [8.366, 7.775, 5.352], [2.49, 2.63, 9.851], [2.732, 6.909, 7.048], [2.387, 7.006, 11.923], [0.962, 0.732, 5.168], [1.789, 9.401, 10.99], [4.147, 0.459, 10.43], [2.888, 7.506, 16.467], [9.45, 2.54, 5.416], [2.49, 1.681, 6.905], [2.372, 9.065, 16.097], [7.912, 9.303, 5.693], [5.264, 9.894, 11.002], [6.28, 9.373, 9.807], [9.066, 6.73, 6.407], [7.878, 5.33, 11.052], [4.341, 6.862, 6.703], [4.889, 5.607, 5.798], [2.818, 8.543, 11.923], [9.337, 5.275, 5.725], [9.702, 3.711, 8.987], [5.952, 0.044, 12.289], [0.046, 7.358, 6.737], [2.421, 5.186, 10.173], [9.059, 4.62, 10.177], [7.828, 9.237, 7.327], [9.633, 9.352, 22.346], [9.582, 2.277, 20.129], [2.93, 1.192, 14.37], [0.246, 0.602, 22.067], [6.965, 7.601, 23.437], [5.814, 2.352, 23.876], [4.374, 2.35, 22.357], [3.005, 9.343, 23.819], [9.098, 9.347, 20.057], [0.561, 5.852, 23.882], [1.122, 7.937, 19.028], [5.814, 5.855, 23.876], [7.695, 3.221, 17.61], [4.666, 2.179, 16.148], [6.966, 4.102, 23.442], [3.004, 5.846, 23.83], [3.772, 9.315, 20.244], [0.247, 4.1, 22.07], [9.631, 2.352, 22.349], [10.352, 9.339, 18.224], [2.968, 0.6, 21.871], [5.494, 4.1, 22.06], [3.005, 2.342, 23.835], [6.708, 0.279, 18.358], [9.632, 5.852, 22.345], [4.292, 2.319, 20.198], [0.562, 2.349, 23.886], [9.376, 0.684, 18.094], [2.174, 3.903, 15.289], [1.379, 1.577, 16.616], [6.368, 8.203, 19.184], [3.361, 0.6, 16.24], [7.62, 6.425, 16.792], [3.719, 6.581, 15.488], [5.629, 9.25, 17.637], [5.495, 7.598, 22.051], [4.377, 5.848, 22.356], [2.971, 7.588, 21.871], [8.253, 2.356, 23.814], [8.031, 7.44, 19.801], [4.995, 10.032, 15.792], [4.212, 5.922, 20.273], [1.714, 7.597, 23.456], [1.712, 4.097, 23.462], [8.222, 4.102, 21.857], [1.943, 2.582, 19.438], [0.207, 6.065, 18.195], [8.221, 0.606, 21.857], [6.962, 0.602, 23.44], [9.452, 5.82, 20.167], [2.989, 0.698, 19.804], [8.253, 9.352, 23.807], [3.285, 4.177, 19.641], [4.295, 4.122, 17.969], [8.113, 0.788, 19.722], [2.969, 4.09, 21.878], [0.563, 9.35, 23.883], [4.378, 9.348, 22.348], [7.067, 8.367, 16.434], [1.714, 0.598, 23.458], [10.026, 3.437, 14.683], [0.25, 7.602, 22.062], [8.355, 3.992, 19.422], [5.814, 9.352, 23.87], [8.254, 5.856, 23.809], [1.246, 0.168, 18.981], [8.224, 7.6, 21.855], [7.048, 2.494, 19.957], [7.374, 5.722, 18.695], [5.492, 0.602, 22.055], [0.372, 2.107, 18.362], [2.987, 7.474, 19.721], [1.173, 2.234, 14.689], [0.939, 9.179, 14.523], [8.542, 8.776, 13.303], [7.973, 3.385, 15.456], [10.123, 9.202, 16.239], [5.374, 1.125, 14.016], [1.548, 4.692, 12.734], [9.391, 5.719, 16.298], [4.309, 4.423, 15.627], [5.637, 2.325, 18.189], [1.441, 6.674, 16.633], [1.901, 5.58, 19.216], [6.578, 5.135, 15.746], [4.095, 0.415, 18.159], [0.08, 0.415, 14.222], [8.321, 9.911, 15.076], [7.385, 1.351, 14.927], [9.195, 7.558, 18.148], [2.575, 9.094, 13.415], [0.677, 5.391, 14.662], [10.189, 4.042, 18.282]]}, "structure_after_r2SCAN": {"cell_angstrom": [10.5, 10.5, 29.0], "elements": "O O O O O Si Si O Si Si Si O Si Si O O O Si O Si Si O O Si Si Si O O O O O Si O O O O O O O O Si O O O Si O O O O O O O O Si O O O Si Si O Si Si Si O Si O Si O O O O O Hf O O O Hf O Hf O O O O O O O Hf O O O Hf Hf O O O O Hf O O O O O O Hf Hf O Hf O Hf O O Hf O O Hf Hf O O Hf O Hf O Hf O Hf O Hf O O Hf O Hf O O Hf O O O O O O O Hf Hf Zr Zr O Gd O Gd O O Gd Gd O O O O O Gd O O O Gd O", "tags": "101011000000111100101101001100010011001110100001010111001011010010110110211222221212112212212221212111111112222111222112211211122212121221211211111111111111111111111", "positions_angstrom": [[9.834, 7.843, 10.783], [6.463, 9.793, 5.114], [8.434, 6.278, 12.194], [7.145, 3.904, 5.495], [6.989, 4.191, 11.675], [9.385, 0.83, 8.894], [5.062, 9.721, 5.952], [4.737, 3.018, 6.038], [2.286, 0.317, 6.032], [1.471, 7.931, 7.301], [6.609, 5.971, 8.387], [3.157, 4.156, 7.768], [2.745, 5.25, 11.706], [9.353, 7.639, 12.322], [1.201, 8.093, 8.883], [4.954, 2.6, 11.106], [5.326, 6.929, 8.013], [5.747, 4.28, 6.23], [3.753, 7.796, 17.397], [3.699, 2.698, 7.228], [0.44, 8.814, 10.096], [5.418, 3.466, 13.544], [3.79, 0.089, 5.396], [5.426, 3.89, 11.995], [8.681, 3.822, 6.063], [6.807, 9.943, 8.381], [10.146, 10.148, 9.674], [4.192, 8.442, 11.247], [4.597, 8.189, 5.842], [6.177, 4.528, 7.78], [0.676, 4.201, 8.407], [4.005, 1.886, 9.968], [8.748, 3.639, 7.683], [8.982, 10.395, 5.175], [0.124, 7.395, 13.331], [6.885, 6.054, 9.961], [1.889, 9.407, 6.743], [8.011, 6.479, 7.666], [9.774, 2.232, 9.612], [7.755, 0.69, 8.878], [2.156, 4.049, 9.06], [4.516, 2.015, 8.447], [4.367, 5.07, 11.76], [9.978, 0.842, 7.391], [9.97, 1.032, 5.775], [5.452, 10.163, 7.491], [8.366, 7.775, 5.352], [2.54, 2.65, 9.886], [2.732, 6.909, 7.048], [2.442, 6.756, 12.155], [0.962, 0.732, 5.168], [1.553, 9.12, 11.225], [4.072, 0.332, 10.347], [2.732, 7.585, 16.08], [9.45, 2.54, 5.416], [2.49, 1.681, 6.905], [2.164, 9.15, 15.886], [7.912, 9.303, 5.693], [5.165, 9.704, 10.901], [6.231, 9.264, 9.73], [9.066, 6.73, 6.407], [7.909, 5.326, 10.98], [4.341, 6.862, 6.703], [4.889, 5.607, 5.798], [2.777, 8.333, 12.004], [9.337, 5.275, 5.725], [9.712, 3.717, 8.971], [5.928, -0.24, 12.182], [0.046, 7.358, 6.737], [2.357, 5.217, 10.131], [9.136, 4.693, 10.137], [7.828, 9.237, 7.327], [9.711, 9.25, 21.886], [9.665, 2.158, 19.692], [3.04, 1.29, 13.92], [0.324, 0.501, 21.607], [7.043, 7.5, 22.977], [5.892, 2.25, 23.416], [4.452, 2.249, 21.897], [3.083, 9.242, 23.359], [9.183, 9.257, 19.622], [0.639, 5.751, 23.422], [1.139, 7.869, 18.741], [5.892, 5.754, 23.416], [7.767, 3.129, 17.216], [4.583, 2.165, 15.809], [7.044, 4.001, 22.982], [3.082, 5.745, 23.37], [3.877, 9.219, 19.779], [0.325, 3.999, 21.61], [9.709, 2.251, 21.889], [10.458, 9.25, 17.759], [3.046, 0.499, 21.411], [5.572, 3.999, 21.601], [3.083, 2.241, 23.375], [6.754, 0.113, 17.971], [9.71, 5.751, 21.885], [4.338, 2.214, 19.766], [0.64, 2.248, 23.426], [9.444, 0.578, 17.652], [2.106, 3.936, 15.234], [1.403, 1.533, 16.121], [6.456, 7.976, 18.598], [3.288, 0.599, 15.789], [7.596, 6.424, 16.514], [3.443, 6.59, 15.063], [5.532, 9.176, 17.254], [5.573, 7.497, 21.591], [4.455, 5.747, 21.896], [3.049, 7.487, 21.411], [8.331, 2.254, 23.354], [8.105, 7.36, 19.377], [5.014, 10.026, 15.426], [4.242, 5.834, 19.845], [1.792, 7.496, 22.996], [1.79, 3.996, 23.002], [8.3, 4.0, 21.397], [2.026, 2.487, 18.934], [0.21, 5.952, 17.89], [8.299, 0.505, 21.397], [7.04, 0.501, 22.98], [9.572, 5.772, 19.74], [3.025, 0.617, 19.356], [8.331, 9.251, 23.347], [3.324, 4.08, 19.226], [4.438, 4.094, 17.645], [8.212, 0.676, 19.272], [3.047, 3.988, 21.418], [0.641, 9.248, 23.424], [4.456, 9.247, 21.888], [6.937, 8.277, 16.006], [1.792, 0.497, 22.998], [10.098, 3.554, 14.237], [0.328, 7.501, 21.602], [8.421, 3.849, 19.006], [5.892, 9.25, 23.41], [8.332, 5.754, 23.349], [1.283, 0.102, 18.548], [8.302, 7.498, 21.395], [7.137, 2.356, 19.548], [7.485, 5.591, 18.379], [5.57, 0.501, 21.595], [0.453, 2.012, 17.849], [3.006, 7.38, 19.304], [1.298, 2.435, 14.093], [0.737, 9.329, 14.118], [8.736, 8.943, 13.034], [8.011, 3.492, 15.026], [9.999, 9.268, 15.772], [5.341, 1.209, 13.658], [1.893, 4.25, 12.639], [9.322, 5.64, 15.944], [4.277, 4.46, 15.407], [5.7, 2.193, 17.758], [1.292, 6.783, 16.348], [1.974, 5.498, 18.747], [6.529, 5.169, 15.516], [4.085, 0.325, 17.704], [0.269, 0.649, 13.683], [8.012, 9.884, 14.843], [7.355, 1.432, 14.605], [9.242, 7.516, 17.716], [2.66, 8.995, 13.454], [0.752, 5.483, 14.433], [10.248, 3.941, 17.883]]}, "run_times": ["melt and quench of 2 cells with the learned potential PET-MAD, 64 runs (165 atoms): 2,067 to 12,737 s each on 4 vCPUs (AMD EPYC, Intel Xeon).", "r²SCAN relaxation in VASP, 128 runs (165 atoms): 1,001 to 4,158 s each on 16 vCPUs (AMD EPYC, Intel Xeon).", "HSE06 single point in VASP, 4 runs (165 atoms): 1,374 to 1,859 s each on 16 vCPUs (AMD EPYC, Intel Xeon)."]}